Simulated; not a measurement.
{"formula": "Ba3Cd2Sb4", "space_group": "C2/m", "property": "Seebeck coefficient against doping and temperature", "of": {"carriers": "holes"}, "method": {"name": "Boltzmann equation at a constant relaxation time, on HSE06's bands with spin–orbit coupling, as our own script fitted them to its levels and r²SCAN's", "program": "The DFT code and BoltzTraP2 26.3.1", "known_error": "In our tests on five undoped semimetals at 300 K, it had the wrong sign in two, and missed the measured coefficients by 8 to 79 μV/K, while it gave another, Fe₂VAl, a false gap of about 1 eV. In later tests with the DFT code on ScAs and WSi₂, whose bands overlap by over 1 eV, it had the right signs, and missed their small coefficients by up to 7 μV/K. Our only test on a doped crystal whose bands overlap by over 0.1 eV in r²SCAN was Cu₃SbSe₄, which is really a semiconductor, and there it missed measured coefficients by up to 370 μV/K. Our checks add no k-points between the lines that a note describes, so a value can occasionally be off by several times what they show, above all where many bands cross near an edge, as in a supercell."}, "notes": ["Each mass is that of one parabolic band with as many holes and the same conductivity or Seebeck coefficient. Those are of the holes alone, and count the undoped crystal's own among them.", "The values without an axis are for grains of all orientations side by side. In so low a symmetry the axes are the conductivity's principal ones, which are found anew at each doping and temperature.", "While one sign of carrier conducts, the coefficient depends on how the relaxation time changes with energy, and not on its length. The second set of values has scattering in proportion to the density of states, which in doped crystals missed measurements by more, nearly always falling short, and sometimes had the wrong sign. Among undoped semimetals it had the measured sign in CoSi, NbP, NbAs, TaAs and ScAs, but on r²SCAN's bands not in Fe₂VAl.", "Doping only moves the Fermi level in the static crystal's bands, which is crude at 10²¹ per cm³. Phonon drag and polarons are left out, and whether the crystal can be so doped or so heated isn't calculated."], "caution": "Some of these results are doubtful; see the notes after them.", "values": {"net_doping_per_cm3": [1e+18, 1e+19, 1e+20, 1e+21], "seebeck_coefficient_microvolt_per_K": {"300 K": [-22, -16, 40, 14], "600 K": [-14, -11, 28, 30], "900 K": [-14, -12, 16, 47]}, "seebeck_coefficient_with_scattering_by_density_of_states_microvolt_per_K": {"300 K": [-33, -28, 22, 4], "600 K": [-43, -40, -9, 2], "900 K": [-58, -57, -38, -1]}, "seebeck_coefficient_by_axis_microvolt_per_K": {"best conducting": {"300 K": [-43, -38, null, 16], "600 K": [-65, -63, 75, 34], "900 K": [-78, -76, -55, 52]}, "second": {"300 K": [-5, 2, null, 9], "600 K": [40, 44, -29, 17], "900 K": [57, 59, 79, 21]}, "third": {"300 K": [58, 57, 43, 20], "600 K": [97, 97, 91, 61], "900 K": [141, 141, 136, 106]}}, "conductivity_over_relaxation_time_1e18_per_ohm_m_s": {"300 K": [9.0, 8.9, 9.7, 40], "600 K": [13, 13, 13, 38], "900 K": [17, 17, 17, 36]}, "conductivity_over_relaxation_time_by_axis_1e18_per_ohm_m_s": {"best conducting": {"300 K": [14, 14, 14, 75], "600 K": [21, 20, 19, 71], "900 K": [28, 27, 24, 67]}, "second": {"300 K": [11, 11, 14, 38], "600 K": [16, 17, 18, 34], "900 K": [21, 21, 24, 31]}, "third": {"300 K": [1.4, 1.5, 1.9, 8.5], "600 K": [1.5, 1.6, 2.0, 8.5], "900 K": [1.8, 1.8, 2.3, 8.9]}}, "undoped_seebeck_coefficient_microvolt_per_K": {"300 K": -23, "600 K": -15, "900 K": -15}, "undoped_seebeck_coefficient_with_scattering_by_density_of_states_microvolt_per_K": {"300 K": -34, "600 K": -44, "900 K": -59}, "undoped_seebeck_coefficient_by_axis_microvolt_per_K": {"best conducting": {"300 K": -44, "600 K": -66, "900 K": -78}, "second": {"300 K": -6, "600 K": 39, "900 K": 56}, "third": {"300 K": 58, "600 K": 97, "900 K": 141}}, "undoped_conductivity_over_relaxation_time_1e18_per_ohm_m_s": {"300 K": 9.0, "600 K": 13, "900 K": 17}, "undoped_conductivity_over_relaxation_time_by_axis_1e18_per_ohm_m_s": {"best conducting": {"300 K": 14, "600 K": 21, "900 K": 28}, "second": {"300 K": 11, "600 K": 16, "900 K": 21}, "third": {"300 K": 1.4, "600 K": 1.5, "900 K": 1.8}}, "undoped_carriers_of_each_sign_per_cm3": {"300 K": 4.8e+19, "600 K": 8.4e+19, "900 K": 1.2e+20}, "fermi_level_below_the_valence_band_top_eV": {"300 K": [0.06, 0.06, 0.1, 0.38], "600 K": [0.05, 0.06, 0.09, 0.37], "900 K": [0.04, 0.05, 0.08, 0.35]}, "conductivity_mass_in_electron_masses": {"300 K": [0.31, 0.32, 0.38, 0.7], "600 K": [0.42, 0.42, 0.45, 0.74], "900 K": [0.5, 0.5, 0.52, 0.8]}, "seebeck_mass_in_electron_masses": {"300 K": [0.69, 0.69, 0.73, 0.46], "600 K": [0.72, 0.72, 0.73, 0.52], "900 K": [0.72, 0.72, 0.72, 0.58]}, "highest_power_factor_over_relaxation_time_1e10_W_per_m_K2_s": {"300 K": 3.6, "600 K": 8.9, "900 K": 11}, "doping_at_that_power_factor_per_cm3": {"300 K": 5e+20, "600 K": 4e+20, "900 K": 6e+20}, "seebeck_coefficient_at_that_power_factor_microvolt_per_K": {"300 K": 38, "600 K": 62, "900 K": 63}, "overlap_of_these_bands_eV": 0.07}, "structure": {"cell": {"a": 17.936, "b": 4.878, "c": 7.725, "beta": 112.17}, "sites": [["Ba", "2a", 0, 0, 0], ["Ba", "4i", 0.1426, 0, 0.5911], ["Cd", "4i", 0.3321, 0, 0.0293], ["Sb", "4i", 0.2074, 0, 0.1954], ["Sb", "4i", 0.4974, 0, 0.3152]], "relaxed_in": "r²SCAN+rVV10", "starting_structure": "a measured one from the Crystallography Open Database"}, "ground_state": {"method": "r²SCAN+rVV10", "program": "dft", "energy_above_hull_meV_per_atom": 0, "magnetic_order": "none"}, "notes_on_the_results": {"notes": ["The bands are r²SCAN's, corrected by a fit to HSE06's own levels at 48 k-points. Near the edges the fit misses a point that is left out of it by about 13 meV, on average.", "The bands have an overlap of 0.07 eV. A narrow gap or an overlap can change much with the method, and these results with it. HSE06 was made self-consistent on a thin k-mesh, which can widen a narrow gap by about 0.05 eV.", "Within 0.3 eV of their top, the valence bands have maxima at a point near k = (0.38, 0, −0.37) (2 valleys), at Γ (one valley, 0.23 eV lower) and at the zone-boundary point k = (1, 0, 0) (one valley, 0.23 eV lower). Here k is in the reciprocal axes of the conventional cell. Valleys with a barrier of under 15 meV between them count as one. Where two bands cross, the interpolation can make the crossing look like a valley.", "The sums count the calculated bands' states within 1.2 eV of the band edges, with BoltzTraP2's limit on the Fermi function's argument (fd._FD_XMAX) set to 60. For the second set, our script finds the mean squared velocity at each energy in bins of 0.005 meV, on up to eight randomly shifted k-meshes.", "BoltzTraP2 interpolated the bands from 1,408 k-points that symmetry leaves distinct, and misses further points near the edges by about 1 meV. The crystal's lattice planes lie up to 8.3 Å apart, so each k-point near a band edge was put on a line of 12 across the zone, at right angles to those planes. As a check, the sums were repeated with lines of half as many, and with a Fourier series that is smoother from one line to the next, and on a coarser mesh of the interpolated bands, each time with other random shifts. That changes the given tables of Seebeck coefficients and conductivities by 4% or less, with a coefficient's size taken as at least 86 μV/K and at most 500. Any that it changes by over 5%, or doesn't give, is null, as is an axis's coefficient wherever its conductivity is. So is any mass or power factor that rests on one, or itself changes by over 10%, or whose best doping isn't settled.", "If the real crystal has a gap, even HSE06 may leave it too narrow or closed, since the structure was relaxed without one, which can move the bonds that set it.", "The undoped crystal's own electrons and holes change the coefficient by 10 μV/K or more up to 10²⁰ per cm³ at 300 K, up to 10²⁰ at 600 K and up to 10²⁰ at 900 K, and the second set's often at heavier doping and lower temperature too. Those values, of which some even have their sign reversed, hang on the overlap, and on giving electrons and holes the same relaxation time.", "The undoped values hang on the overlap, and the coefficient above all on the assumption that electrons and holes have the same relaxation time.", "The highest power factor is sought among the dopings of 10¹⁷ to 10²¹ per cm³ that give the coefficient the carriers' own sign, and leave the Fermi level within 0.5 eV of the overlap. At 300, 600 and 900 K its coefficient is under 100 μV/K in size, so the carriers' own conduction of heat would leave a poor thermoelectric.", "The remaining notes are on the crystal's structure and ground state.", "The ground state's bands, in r²SCAN+rVV10, touch or overlap only slightly, and that functional can close a real gap."]}, "run_times": {"this_property": ["r²SCAN single point, 2 runs (9 atoms): 10 s (36 k-points) and 21 s (135 k-points) on 4 vCPUs (AMD EPYC).", "r²SCAN single point (9 atoms, 300 k-points): 14 s on 16 vCPUs (AMD EPYC).", "r²SCAN single point with band energies, 3 runs (9 atoms, 160 k-points): from 13 s (bands at 55 k-points) to 26 s (bands at 241 k-points) on 16 vCPUs (AMD EPYC), summing to 53 s.", "r²SCAN+SOC single point with band energies, 13 runs (9 atoms, 200 k-points): from 30 s (bands at 6 k-points) to 69 s (bands at 86 k-points) on 16 vCPUs (AMD EPYC), summing to 11 min.", "Gaussian-process model of a hybrid's correction to the bands, 4 runs: 2 to 3 s each on 4 vCPUs, summing to 10 s.", "HSE06+SOC single point with band energies, 3 runs (9 atoms, 15 k-points, light settings): from 95 s (bands at 12 k-points) to 2.3 min (bands at 18 k-points) on 16 vCPUs (AMD EPYC), summing to 5.8 min.", "r²SCAN+SOC single point with band energies, 7 runs (9 atoms, 200 k-points): from 53 s to 3.4 min (both of those: bands at 105 k-points) on 16 vCPUs (Intel Xeon), summing to 13 min.", "BoltzTraP2, band interpolation and Boltzmann transport, 4 runs (9 atoms, 6 bands): from 27 s to 62 s (both of those: 1,408 irreducible k-points) on 4 vCPUs (AMD EPYC), summing to 3.3 min.", "BoltzTraP2, band interpolation and search for valleys (9 atoms, 6 bands, 684 irreducible k-points): 22 s on 4 vCPUs (AMD EPYC).", "Together these used 8.5 vCPU-hours."]}}